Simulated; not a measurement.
{"formula": "SmNiGa2", "space_group": "Cmmm", "property": "shifts of the vibrations at Γ with pressure", "method": {"name": "harmonic modes at Γ, from force constants by perturbation theory in r²SCAN, in cells with 2% less and more volume, with the shape and atoms relaxed", "program": "Our DFT code, with our own scripts for the modes and their slopes", "known_error": "In our only test on a metal, Sb, the slope was nearly twice the measured one, while in 14 insulators without moments, half of 62 measured slopes, all under 10 cm⁻¹ per GPa, were met within 0.4."}, "notes": ["A Grüneisen parameter is −d ln ν/d ln V, and a slope is that times the frequency over the bulk modulus, both at zero pressure and 0 K.", "In our tests, two codes' Grüneisen parameters differed by up to 0.15 for lines above 170 cm⁻¹, and mostly by up to 0.4 for those from 90 to 150, and none under 90 was compared. For a line near 90 cm⁻¹ that pressure softens fast, they were −5.9 and −4.4.", "In our tests on 20 non-magnetic metals in r²SCAN, 1.5 times the k-points along each axis changed the highest line's Grüneisen parameter by 3% or less in 18, and by 10 and 14% in the other two.", "The k-points can move a metal's low modes far: in our tests a denser mesh raised one by half in one metal, and made a large imaginary one real in another.", "Our tests of these vibrations against measurement had no crystal with a partly filled 4f shell in the core.", "The remaining notes are on the crystal's structure and ground state.", "Sm is calculated as trivalent, with its 4f electrons held in the core, so their moment and levels are left out. Its PAW file is pslibrary's, regenerated with an added f projector that was set by agreement with VASP."], "caution": "Some of these results are doubtful; see the notes after them.", "structure": {"cell": {"a": 4.137, "b": 17.349, "c": 4.1}, "sites": [["Sm", "4i", 0, 0.358, 0], ["Ni", "4j", 0, 0.0733, 0.5], ["Ga", "2a", 0, 0, 0], ["Ga", "2c", 0.5, 0, 0.5], ["Ga", "4j", 0, 0.2093, 0.5]], "relaxed_in": "r²SCAN", "starting_structure": "a calculated one from the Materials Project"}, "values": {"highest_mode_slope_cm-1_per_GPa": 4.4, "highest_mode_gruneisen_parameter": 1.59, "least_gruneisen_parameter_of_modes_from_50_cm-1": 1.2, "modes": [{"frequency_cm-1": 74, "symmetry": "B3g", "allowed_in": "Raman", "gruneisen_parameter": 1.7, "slope_cm-1_per_GPa": 1.3, "kinetic_energy_and_motion": "Sm 66%, Ga 34%"}, {"frequency_cm-1": 80, "symmetry": "B3u", "allowed_in": "infrared", "gruneisen_parameter": 1.7, "slope_cm-1_per_GPa": 1.4, "kinetic_energy_and_motion": "Ni 43%, Ga 34%, Sm 23%"}, {"frequency_cm-1": 86, "symmetry": "B1u", "allowed_in": "infrared", "gruneisen_parameter": 1.6, "slope_cm-1_per_GPa": 1.4, "kinetic_energy_and_motion": "Ni 40%, Ga 37%, Sm 23%"}, {"frequency_cm-1": 89, "symmetry": "B1g", "allowed_in": "Raman", "gruneisen_parameter": 2.0, "slope_cm-1_per_GPa": 1.8, "kinetic_energy_and_motion": "Sm 97%"}, {"frequency_cm-1": 104, "symmetry": "Ag", "allowed_in": "Raman", "gruneisen_parameter": 2.0, "slope_cm-1_per_GPa": 2.1, "kinetic_energy_and_motion": "Sm 100%"}, {"frequency_cm-1": 117, "symmetry": "B3u", "allowed_in": "infrared", "gruneisen_parameter": 1.2, "slope_cm-1_per_GPa": 1.4, "kinetic_energy_and_motion": "Ga 95%"}, {"frequency_cm-1": 118, "symmetry": "B1u", "allowed_in": "infrared", "gruneisen_parameter": 1.8, "slope_cm-1_per_GPa": 2.1, "kinetic_energy_and_motion": "Ga 86%"}, {"frequency_cm-1": 125, "symmetry": "B3g", "allowed_in": "Raman", "gruneisen_parameter": 1.5, "slope_cm-1_per_GPa": 1.8, "kinetic_energy_and_motion": "Ga 66%, Sm 34%"}, {"frequency_cm-1": 126, "symmetry": "B2u", "allowed_in": "infrared", "gruneisen_parameter": 1.9, "slope_cm-1_per_GPa": 2.3, "kinetic_energy_and_motion": "Sm 48%, Ga 33%, Ni 19%"}, {"frequency_cm-1": 135, "symmetry": "B1u", "allowed_in": "infrared", "gruneisen_parameter": 1.5, "slope_cm-1_per_GPa": 2.0, "kinetic_energy_and_motion": "Ga 73%, Sm 22%"}, {"frequency_cm-1": 138, "symmetry": "B3u", "allowed_in": "infrared", "gruneisen_parameter": 1.4, "slope_cm-1_per_GPa": 1.9, "kinetic_energy_and_motion": "Ga 66%, Sm 32%"}, {"frequency_cm-1": 154, "symmetry": "B2u", "allowed_in": "infrared", "gruneisen_parameter": 1.6, "slope_cm-1_per_GPa": 2.5, "kinetic_energy_and_motion": "Ga 100%"}, {"frequency_cm-1": 162, "symmetry": "B1g", "allowed_in": "Raman", "gruneisen_parameter": 1.7, "slope_cm-1_per_GPa": 2.7, "kinetic_energy_and_motion": "Ni 99%"}, {"frequency_cm-1": 164, "symmetry": "B2u", "allowed_in": "infrared", "gruneisen_parameter": 1.6, "slope_cm-1_per_GPa": 2.6, "kinetic_energy_and_motion": "Ga 92%"}, {"frequency_cm-1": 169, "symmetry": "B3g", "allowed_in": "Raman", "gruneisen_parameter": 1.9, "slope_cm-1_per_GPa": 3.2, "kinetic_energy_and_motion": "Ni 100%"}, {"frequency_cm-1": 194, "symmetry": "Ag", "allowed_in": "Raman", "gruneisen_parameter": 1.38, "slope_cm-1_per_GPa": 2.7, "kinetic_energy_and_motion": "Ga 72%, Ni 28%"}, {"frequency_cm-1": 234, "symmetry": "B1g", "allowed_in": "Raman", "gruneisen_parameter": 1.93, "slope_cm-1_per_GPa": 4.5, "kinetic_energy_and_motion": "Ga 97%"}, {"frequency_cm-1": 248, "symmetry": "B2u", "allowed_in": "infrared", "gruneisen_parameter": 1.82, "slope_cm-1_per_GPa": 4.5, "kinetic_energy_and_motion": "Ni 64%, Ga 36%"}, {"frequency_cm-1": 261, "symmetry": "B3u", "allowed_in": "infrared", "gruneisen_parameter": 1.62, "slope_cm-1_per_GPa": 4.2, "kinetic_energy_and_motion": "Ga 65%, Ni 35%"}, {"frequency_cm-1": 271, "symmetry": "B1u", "allowed_in": "infrared", "gruneisen_parameter": 1.86, "slope_cm-1_per_GPa": 5.0, "kinetic_energy_and_motion": "Ga 64%, Ni 36%"}, {"frequency_cm-1": 276, "symmetry": "Ag", "allowed_in": "Raman", "gruneisen_parameter": 1.59, "slope_cm-1_per_GPa": 4.4, "kinetic_energy_and_motion": "Ni 72%, Ga 27%"}], "bulk_modulus_GPa": 100, "percent_change_of_axes_for_1_percent_of_volume": {"a": 0.33, "b": 0.26, "c": 0.41}}, "ground_state": {"method": "r²SCAN", "program": "our DFT code", "energy_above_hull_meV_per_atom": 0, "magnetic_order_without_4f_moments": "none"}, "notes_on_the_results": {"notes": ["If it's really a metal, free electrons largely hide the infrared lines.", "A separate calculation of its harmonic spectrum, by frozen waves, found no imaginary mode at its own wavevectors.", "The remaining notes are on the crystal's structure and ground state.", "Learned potentials relaxed some other structures of this formula and put them higher, and DFT didn't calculate them, so one may still be lower."]}, "run_times": {"this_property": ["Our DFT code, r²SCAN relaxation in a fixed cell, 8 runs (8 atoms, 576 k-points): from 12 s to 24 s (both of those: 2 steps) on 16 vCPUs, summing to 2.4 min.", "Our DFT code, r²SCAN DFPT Γ-point phonons with their ground state, 3 runs (8 atoms, 576 k-points): 23 to 32 min each on 16 vCPUs (Intel Xeon), summing to 86 min.", "Together these used 24 vCPU-hours."]}}